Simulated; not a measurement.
{"formula": "MnPtSn", "space_group": "F-43m", "property": "magnetocrystalline anisotropy and orbital moments", "method": {"name": "r²SCAN with spin–orbit coupling, by second variation with a local stand-in for r²SCAN's exchange–correlation kernel in the spins' response", "program": "dft", "known_error": "We haven't tested its orbital moments against measurements."}, "notes": ["Orbital moments are means over a site's atoms, within atomic spheres, in second variation, and positive where parallel to the atom's spin.", "The finest k-mesh has 729 points, with 46 empty bands and a smearing of 0.1 eV.", "The remaining notes are on the crystal's structure and ground state.", "r²SCAN can give a metal moments that are too large, or that the real one lacks, and can choose the wrong order.", "r²SCAN's large moments on Mn made several metals' volumes over 5% too large in our tests."], "caution": "The crystal's structure or ground state is in some doubt; see the notes after the results.", "values": {"anisotropy_constant_MJ_per_m3": null, "spin_magnetisation_T": 0.77, "orbital_moments_μB": {"spins along a": {"Mn": 0.01, "Pt": 0.011, "Sn": -0.003}}}, "measured": ["Measured: net moment 1.14 μB/atom.", "Measured: saturation moment per atom 1.17 μB (C1b).", "Measured: saturation moment per atom 1.17 μB (ground state)."], "structure": {"cell": {"a": 6.206}, "sites": [["Mn", "4a", 0, 0, 0], ["Pt", "4c", 0.25, 0.25, 0.25], ["Sn", "4b", 0.5, 0.5, 0.5]], "relaxed_in": "r²SCAN", "starting_structure": "a measured one from the Crystallography Open Database"}, "ground_state": {"method": "r²SCAN", "program": "dft", "energy_above_hull_meV_per_atom": 0, "magnetic_order": "ferromagnetic"}, "notes_on_the_results": {"notes": ["Spin–orbit coupling is added to the collinear state by second variation. In r²SCAN the spin moments within atomic spheres are Mn 4.08, Pt 0.04, Sn −0.10 μB.", "The crystal and its order are cubic, so to second order in the coupling no direction is favoured. The fourth-order constant that is left isn't calculated. In a metal it is usually some hundredths of a MJ/m³, but can be much more where an atom has a large orbital moment.", "The remaining notes are on the crystal's structure and ground state.", "Learned potentials relaxed some other structures of this formula and put them higher, and DFT didn't calculate them, so one may still be lower."]}, "run_times": {"this_property": ["r²SCAN single point with force-theorem magnetic anisotropy (3 atoms, 9×9×9 k-mesh, spin-polarised): 49 s on 4 vCPUs (Intel Xeon)."]}}